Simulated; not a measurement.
{"formula": "Ba6Sb2AsTe", "space_group": "P2_1/c", "property": "electric field gradients and quadrupole couplings", "method": {"name": "r²SCAN+rVV10", "program": "dft", "known_error": "In our tests on 74 crystals, none a known magnet or with a U, 83 quadrupole couplings lay typically 10% from the measured ones, but small ones can be far off, and in four salts with nearly degenerate d orbitals Fe's Mössbauer splittings were mostly 1.6 to 3 times too large."}, "notes": ["The gradients are for atoms at rest. Vzz is the tensor's principal value of largest size. A coupling is the size of eQVzz/h, for the isotope's tabulated quadrupole moment Q (Stone, IAEA, INDC(NDS)-0833, 2021). A site's number counts its element's sites in the structure's order.", "Spin–orbit coupling is left out, which can move the gradients at and beside Sb and Te. In our tests it moved some heavy elements' by next to nothing, and Bi's in Bi₂Se₃ by over half.", "At Ba1, Ba2, Ba3, Sb and Te, a coarser mesh of k-points may change the gradient by up to a quarter, or by 0.04 × 10²¹ V/m² where it is small.", "The gradients are those of the magnetic state, whose order, uneven filling of the orbitals or slight distortion can give a site a gradient or an asymmetry that the structure's symmetry forbids. Where it makes a site's atoms differ, the largest is given. An NQR line leaves out the hyperfine field of that order, which would split it."], "caution": "Some of these results are doubtful; see the notes after them.", "values": {"sites": {"Ba1": {"Vzz_1e21_V_per_m2": 10.9, "asymmetry": 0.27, "isotope": "137Ba", "quadrupole_coupling_size_MHz": 62.3, "highest_NQR_line_MHz": 31.5}, "Ba2": {"Vzz_1e21_V_per_m2": -13.9, "asymmetry": 0.2, "isotope": "137Ba", "quadrupole_coupling_size_MHz": 79.5, "highest_NQR_line_MHz": 40.0}, "Ba3": {"Vzz_1e21_V_per_m2": -10.4, "asymmetry": 0.42, "isotope": "137Ba", "quadrupole_coupling_size_MHz": 59.3, "highest_NQR_line_MHz": 30.5}, "Sb": {"Vzz_1e21_V_per_m2": 6.63, "asymmetry": 0.94, "isotope": "121Sb", "quadrupole_coupling_size_MHz": 87.1, "highest_NQR_line_MHz": 23.3}, "As": {"Vzz_1e21_V_per_m2": 4.28, "asymmetry": 0.62, "Vzz_axis": "at 53° to its shortest bond (to Ba)", "isotope": "75As", "quadrupole_coupling_size_MHz": 32.2, "highest_NQR_line_MHz": 17.1}, "Te": {"Vzz_1e21_V_per_m2": 6.41, "asymmetry": 0.95}}}, "structure": {"cell": {"a": 8.199, "b": 9.239, "c": 14.372, "beta": 124.17}, "sites": [["Ba", "4e", 0.0871, 0.0647, 0.2414], ["Ba", "4e", 0.2399, 0.6966, 0.0735], ["Ba", "4e", 0.389, 0.1768, 0.0733], ["Sb", "4e", 0.2934, 0.0996, 0.7487], ["As", "2a", 0, 0, 0], ["Te", "2d", 0.5, 0, 0.5]], "relaxed_in": "r²SCAN+rVV10", "starting_structure": "a calculated one from the Alexandria database"}, "ground_state": {"method": "r²SCAN+rVV10", "program": "dft", "energy_above_hull_meV_per_atom": 108, "magnetic_order": "ferromagnetic", "kind_of_order_is_decided_in_this_method": false}, "notes_on_the_results": {"notes": ["By Löwdin's projections, As's p orbital along the axis of Vzz holds 1.33 electrons, and the two across it 1.36 each on average. These counts move charge from anions to cations, so they compare only between sites with like neighbours, and to about 0.03 electron. In our tests an imbalance of under 0.2 electron followed the gradient poorly.", "Where the asymmetry is near 1, Vzz's sign and axis say little.", "The remaining notes are on the crystal's structure and ground state.", "The magnetic order is undecided, since a rougher run with opposed spins, which are slight within the atomic spheres, ended near or below parallel spins and wasn't followed up. DFT often gives a metal weak moments that the real one lacks, so this one's may not be real."]}, "run_times": {"this_property": ["r²SCAN+rVV10 single point with electric field gradients, 2 runs (20 atoms, spin-polarised): 2.6 min (96 k-points) and 5.4 min (240 k-points) on 16 vCPUs (Intel Xeon).", "r²SCAN+rVV10 single point (20 atoms, 96 k-points, spin-polarised): 3.5 min on 16 vCPUs (Intel Xeon).", "Together these used 3.1 vCPU-hours."]}}